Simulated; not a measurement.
{"formula": "TiTaCr", "space_group": "Imma", "property": "electric field gradients and quadrupole couplings", "method": {"name": "r²SCAN", "program": "dft", "known_error": "In our tests on 74 crystals, none a known magnet or with a U, 83 quadrupole couplings lay typically 10% from the measured ones, but small ones can be far off, and in four salts with nearly degenerate d orbitals Fe's Mössbauer splittings were mostly 1.6 to 3 times too large."}, "notes": ["The gradients are for atoms at rest. Vzz is the tensor's principal value of largest size. A coupling is the size of eQVzz/h, for the isotope's tabulated quadrupole moment Q (Stone, IAEA, INDC(NDS)-0833, 2021).", "Spin–orbit coupling is left out, which can move the gradients at and beside Ta. In our tests it moved some heavy elements' by next to nothing, and Bi's in Bi₂Se₃ by over half.", "The gradients are those of the magnetic state, whose order, uneven filling of the orbitals or slight distortion can give a site a gradient or an asymmetry that the structure's symmetry forbids. Where it makes a site's atoms differ, the largest is given. An NQR line leaves out the hyperfine field of that order, which would split it.", "The remaining notes are on the crystal's structure and ground state.", "r²SCAN puts the magnetic metals Cr, Fe and Co too low in energy beside many of their compounds, so one that has been made can seem unstable, most of all where that element is among its competing phases.", "r²SCAN can give a metal moments that are too large, or that the real one lacks, and can choose the wrong order."], "caution": "Some of these results are doubtful; see the notes after them.", "values": {"sites": {"Ti": {"Vzz_1e21_V_per_m2": 2.16, "asymmetry": 0.59, "Vzz_axis": "along b", "isotope": "49Ti", "quadrupole_coupling_size_MHz": 12.9, "highest_NQR_line_MHz": 2.66}, "Ta": {"Vzz_1e21_V_per_m2": -12.7, "asymmetry": 0.48, "isotope": "181Ta", "quadrupole_coupling_size_MHz": 971, "highest_NQR_line_MHz": 203}, "Cr": {"Vzz_1e21_V_per_m2": 1.0, "asymmetry": 0.99, "isotope": "53Cr", "quadrupole_coupling_size_MHz": 3.64, "highest_NQR_line_MHz": 2.09}}}, "structure": {"cell": {"a": 4.992, "b": 5.529, "c": 7.092}, "sites": [["Ti", "4e", 0, 0.25, 0.6241], ["Ta", "4a", 0, 0, 0], ["Cr", "4c", 0.25, 0.25, 0.25]], "relaxed_in": "r²SCAN", "starting_structure": "a guess, made by putting other elements into a structure that a learned potential had relaxed, and scaling its cell"}, "ground_state": {"method": "r²SCAN", "program": "dft", "energy_above_hull_meV_per_atom": 186, "magnetic_order": "antiferromagnetic"}, "notes_on_the_results": {"notes": ["At Ta and Cr, a coarser mesh of k-points may change the gradient by up to a quarter, or by 0.04 × 10²¹ V/m² where it is small.", "Where the asymmetry is near 1, Vzz's sign and axis say little."]}, "run_times": {"this_property": ["r²SCAN single point with electric field gradients, 2 runs (6 atoms, spin-polarised): 79 s (2,025 k-points) and 2.1 min (4,320 k-points) on 16 vCPUs (AMD EPYC)."]}}